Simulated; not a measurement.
{"formula": "Nd2WO6", "space_group": "P2_12_12_1", "property": "electronic permittivity and Born charges", "method": {"name": "HSE06 perturbation theory, with the ions held, on the structure from r²SCAN", "program": "our DFT code", "known_error": "In our tests of HSE06 on 19 crystals without moments, the electronic permittivity was typically 2% from the measured one, and at worst 35% too low, but no tested crystal had 4f in the core."}, "notes": ["The indices and the reflectance, at normal incidence, hold well below the gap and above the vibrations, and the polarisability is by Clausius and Mossotti's relation. A single permittivity is a mean over directions, and the single index and the reflectance follow from the mean electronic permittivity. The principal indices are listed lowest first, and the birefringence is their spread.", "Tensors have x along a and y in the plane of a and b, and a Born tensor is that of the atom at its site's listed position, with a row for each direction of the field. An element's sites are numbered in the structure's order.", "The structure's stability wasn't tested in HSE06.", "The values leave out spin–orbit coupling.", "The remaining notes are on the crystal's structure and ground state.", "Nd is calculated as trivalent, with its 4f electrons held in the core, so their moment and levels are left out. Its PAW file is pslibrary's, regenerated with an added f projector that was set by agreement with VASP.", "The gap in r²SCAN is usually too narrow, but the 4f levels that are left out, above all Pr's and Tb's, can really lie inside a wide gap, and make the real one narrower still.", "The ground state's values with spin–orbit coupling are our DFT code's without it, plus the changes that VASP finds in r²SCAN, since our DFT code can't add it with our PAW files that hold 4f electrons in the core."], "caution": "Some of these results are doubtful; see the notes after them.", "values": {"electronic_permittivity": 4.1, "refractive_index": 2.03, "principal_refractive_indices": [2.014, 2.02, 2.043], "birefringence": 0.029, "reflectance_below_the_gap": 0.115, "electronic_polarisability_Å3_per_formula_unit": 15.6, "electronic_permittivity_tensor": [[4.17, 0, 0], [0, 4.05, 0], [0, 0, 4.08]], "born_charges_e": [{"site": "Nd1", "mean": 3.97, "tensor": [[3.9, 0.16, 0.06], [0.13, 3.89, -0.03], [0.32, -0.15, 4.1]]}, {"site": "Nd2", "mean": 4.35, "tensor": [[4.57, 0.02, -0.16], [0.25, 4.44, 0.15], [-0.29, 0.26, 4.03]]}, {"site": "W", "mean": 6.89, "tensor": [[7.11, -0.09, -0.31], [0, 6.62, -0.34], [-0.07, -0.11, 6.95]]}, {"site": "O1", "mean": -2.63, "tensor": [[-2.42, 0.29, 0.95], [0.23, -3.35, -1.02], [0.82, -0.89, -2.13]]}, {"site": "O2", "mean": -2.47, "tensor": [[-2.45, 0.78, -1.22], [0.86, -1.66, 0.38], [-1.37, 0.36, -3.3]]}, {"site": "O3", "mean": -2.41, "tensor": [[-1.85, -0.88, -0.02], [-1.02, -2.55, 0.76], [-0.01, 0.71, -2.84]]}, {"site": "O4", "mean": -2.51, "tensor": [[-3.08, 1.29, -0.49], [1.23, -2.32, 0.43], [-0.31, 0.48, -2.13]]}, {"site": "O5", "mean": -2.6, "tensor": [[-3.1, -0.97, 0.55], [-1.01, -2.56, 0.47], [0.49, 0.55, -2.13]]}, {"site": "O6", "mean": -2.58, "tensor": [[-2.69, -0.23, 0.5], [-0.05, -2.51, 0.53], [0.46, 0.45, -2.54]]}]}, "structure": {"cell": {"a": 5.394, "b": 9.315, "c": 10.202}, "sites": [["Nd", "4a", 0.0253, 0.104, 0.4626], ["Nd", "4a", 0.0301, 0.2191, 0.8693], ["W", "4a", 0.0423, 0.4957, 0.3513], ["O", "4a", 0.066, 0.8505, 0.0244], ["O", "4a", 0.1708, 0.9504, 0.2848], ["O", "4a", 0.1842, 0.636, 0.241], ["O", "4a", 0.1939, 0.6355, 0.8219], ["O", "4a", 0.2195, 0.1098, 0.0642], ["O", "4a", 0.2476, 0.4102, 0.9897]], "relaxed_in": "r²SCAN", "starting_structure": "a calculated one from the Materials Project"}, "ground_state": {"method": "r²SCAN", "program": "our DFT code", "energy_above_hull_meV_per_atom": 0, "magnetic_order_without_4f_moments": "none"}, "notes_on_the_results": {"notes": ["The field's k-mesh was a little too coarse. So HSE06's response is corrected by two thirds of the change that r²SCAN shows from that mesh to a converged one, since HSE06's electronic permittivity changed by about that share in our tests. Uncorrected, the mean electronic permittivity is 4.07."]}, "run_times": {"this_property": ["Our DFT code, HSE06 single point (36 atoms, 8 k-points): 3.4 min on 16 vCPUs (Intel Xeon).", "Our DFT code, HSE06 DFPT permittivity and Born charges with their ground state (36 atoms, 8 k-points): 27 min on 32 vCPUs (Intel Xeon).", "Our DFT code, r²SCAN DFPT permittivity and Born charges with their ground state, 2 runs (36 atoms): 5.6 min (8 k-points) and 11 min (24 k-points, 96-point k-mesh for the field's response in a reduced basis) on 16 vCPUs (Intel Xeon).", "Together these used 20 vCPU-hours."]}}